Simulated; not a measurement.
{"formula": "GaP", "space_group": "F-43m", "property": "shifts of the vibrations at Γ with pressure", "method": {"name": "harmonic modes at Γ, from force constants by perturbation theory in r²SCAN, in cells with 2% less and more volume, with the shape and atoms relaxed", "program": "The DFT code, with our own scripts for the modes and their slopes", "known_error": "In our tests on 14 insulators without moments, half of 62 measured slopes, all under 10 cm⁻¹ per GPa, were met within 0.4, and nine in ten within 1.1."}, "notes": ["A Grüneisen parameter is −d ln ν/d ln V, and a slope is that times the frequency over the bulk modulus, both at zero pressure and 0 K.", "Polar modes are taken at their transverse frequencies.", "In our tests, two codes' Grüneisen parameters differed by up to 0.15 for lines above 170 cm⁻¹, and mostly by up to 0.4 for those from 90 to 150, and none under 90 was compared.", "The remaining notes are on the crystal's structure and ground state.", "The gap in r²SCAN is typically 20 to 30% too narrow, by our tests."], "structure": {"cell": {"a": 5.451}, "sites": [["Ga", "4a", 0, 0, 0], ["P", "4c", 0.25, 0.25, 0.25]], "relaxed_in": "r²SCAN", "starting_structure": "a measured one from the Crystallography Open Database"}, "values": {"highest_mode_slope_cm-1_per_GPa": 5.0, "highest_mode_gruneisen_parameter": 1.23, "least_gruneisen_parameter_of_modes_from_50_cm-1": 1.23, "modes": [{"frequency_cm-1": 360, "symmetry": "T2", "allowed_in": "Raman and infrared", "gruneisen_parameter": 1.23, "slope_cm-1_per_GPa": 5.0, "kinetic_energy_and_motion": "P 69%, Ga 31%"}], "bulk_modulus_GPa": 88}, "measured": ["The measured highest Raman-active phonon that isn't an LO mode is 367 cm⁻¹, at 300 K, by Raman scattering (quoted by Samarasingha and Zollner, arXiv:2105.06662, 2021).", "A measured frequency includes anharmonicity, which a harmonic one leaves out, and a mode that the measurement doesn't see can lie higher.", "Measured: bulk modulus 87.5 GPa (zinc blende, single crystal, single-crystal XRD in diamond anvil cell).", "Measured: bulk modulus 90 GPa (zincblende, 300 K).", "Measured: bulk modulus 89 GPa (cubic)."], "ground_state": {"method": "r²SCAN", "program": "dft", "energy_above_hull_meV_per_atom": 0, "magnetic_order": "none"}, "notes_on_the_results": {"notes": ["A separate calculation of its harmonic spectrum, by frozen waves, found no imaginary mode at its own wavevectors."]}, "run_times": {"this_property": ["r²SCAN relaxation in a fixed cell, 3 runs (2 atoms, 1,024 k-points, 1 step): 2 to 3 s each on 4 vCPUs, summing to 7 s.", "r²SCAN DFPT Γ-point phonons with their ground state, 3 runs (2 atoms, 7×7×7 k-mesh): 5 to 14 s each on 4 vCPUs (AMD EPYC), summing to 33 s.", "Together these used 2.7 vCPU-minutes."]}}